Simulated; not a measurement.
{"formula": "CaLaCrSnO6", "space_group": "Pc", "property": "Bader charges", "method": {"name": "r²SCAN+U (U = 1 eV on Cr), with Bader's analysis of the density", "program": "our DFT code", "known_error": "In our tests on over 100 crystals, our DFT code's and VASP's mean charges of an element differed by 0.01 e in the median, and by about 0.3 e at most, in perchlorates, where our DFT code's match a calculation with all the electrons."}, "notes": ["A Bader charge is not an oxidation state: in a salt it's usually smaller, and in an alloy it also counts how the atoms share the space.", "Our own script averages the atoms' charges, and gives any maximum of the density on a bond between two like atoms of a non-metal or metalloid to those atoms.", "The values leave out spin–orbit coupling.", "The remaining notes are on the crystal's structure and ground state.", "In our tests on oxides, the gap in r²SCAN with a U missed measured ones by 0.5 eV on average, and was about as often too wide as too narrow.", "r²SCAN+U can choose the wrong magnetic order, or give one to a crystal that really has none."], "structure": {"cell": {"a": 5.531, "b": 5.615, "c": 9.597, "beta": 124.97}, "sites": [["Ca", "2a", 0, 0.2024, 0], ["La", "2a", 0.4782, 0.287, 0.4991], ["Cr", "2a", 0.2375, 0.2501, 0.7501], ["Sn", "2a", 0.7362, 0.2501, 0.2484], ["O", "2a", 0.0748, 0.035, 0.294], ["O", "2a", 0.3906, 0.4597, 0.2013], ["O", "2a", 0.4785, 0.0417, 0.7052], ["O", "2a", 0.5758, 0.2722, 0.9956], ["O", "2a", 0.909, 0.2225, 0.5031], ["O", "2a", 0.9938, 0.4536, 0.7973]], "relaxed_in": "r²SCAN+U (U = 1 eV on Cr)", "starting_structure": "a calculated one from the Alexandria database"}, "values": {"mean_charges_e": {"Ca": 1.61, "La": 2.15, "Cr": 1.89, "Sn": 2.55, "O": -1.37}, "mean_basin_volumes_Å3": {"Ca": 11.7, "La": 17.3, "Cr": 7.7, "Sn": 9.5, "O": 12.7}}, "ground_state": {"method": "r²SCAN+U", "program": "our DFT code", "energy_above_hull_meV_per_atom": 33, "magnetic_order": "ferromagnetic"}, "notes_on_the_results": {"notes": ["The remaining notes are on the crystal's structure and ground state.", "The gap depends on the magnetic order: on the k-points of the final runs in r²SCAN+U, an order with opposed spins at +1.3 meV per Cr has a gap about 0.3 eV wider than the given order's."]}, "run_times": {"this_property": ["Our DFT code, r²SCAN+U single point with Bader charges (20 atoms, 192 k-points, spin-polarised): 98 s on 16 vCPUs (AMD EPYC)."]}}